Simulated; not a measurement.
{"material": "ZrO2 with V on 6.25% of the cation sites and N on 3.12% of the anion sites, stress-free", "wanted": "its permittivity, stiffness and piezoelectric constants", "series": ["Fluorite oxides with 2 V on cation sites and 2 N on anion sites, in a cell of 32 formula units, stress-free: the host changes", "ZrO2 with 2 X on cation sites and 2 N on anion sites, in a cell of 32 formula units, stress-free: the element X changes", "ZrO2 with n V on cation sites and n N on anion sites, in a cell of 32 formula units, stress-free: the number n changes"], "method": "Plane-wave PAW DFT in our DFT code, at 0 K, in a neutral periodic cell of 32 formula units, Zr30V2O62N2, with a smooth cutoff centred at 570 eV (510 in HSE06). Structures were searched with the learned potential PET-MAD, and relaxed on the forces of r²SCAN+rVV10. The cations are in one fixed quasi-random arrangement. Vacancies and guest anions are on the lowest sites that a search of each stress-free phase found. The search for the tetragonal phase leans against forms in which Hf and Zr lose their eighth bond, so such a form can lie lower. The cell's edges are relaxed and its angles held, but for the monoclinic one. Values in r²SCAN, PBEsol, LDA and HSE06 are each relaxed again in that functional, on its own lattice. Gaps are between the last filled and the first empty level on four k-points that include Γ, after a search for lower electronic states. Optical permittivities and Born charges are by perturbation theory, on k-points that our DFT code refines. The ions' harmonic response, the stiffness and the Berry phases are by finite differences on the k-point (¼, ¼, ¼), and in HSE06 on those four points.", "definitions": "Permittivities are relative and at fixed strain, stiffnesses are at fixed field, and piezoelectric constants are the proper ones. All are those of one domain, with no part from moving walls, hopping defects or a change of phase. Axes 1, 2 and 3 are x, y and z, which lie along or near each cell's a, b and c. In the polar phase a is the long axis, and c points along the polarisation as counted from the fluorite structure. The tetragonal phase has a cell like the fluorite's, and its fourfold axis is that of its largest shift, which is usually a. d33f is along c, with the plane across it clamped. A mean is a third of the trace. The effective polar frequency is that at which one vibration with all the Born charges' strength would give the ions' part of the permittivity. The shifts are means along axis 3, for a field or a strain along it, and linearity is tested only there. Coordinations are Hoppe's effective ones.", "known_errors": ["Mean errors of r²SCAN+rVV10 against measurements at room temperature, with marks that were set beforehand: monoclinic and polar fluorites' static permittivity, 17% on 4 values (mark 25%); bulk yttria-stabilised zirconia's static permittivity, 21% on 4 values (mark 20%) and 44% on 1 change with doping, which misses; doped tetragonal and cubic films' static permittivity, 41% on 6 values (mark 25%), which misses; yttria-stabilised zirconia's optical permittivity, 9% on 1 value (mark 10%).", "For HfO2 and its alloys alone, the sizes were off by these amounts: static permittivity −31 to +145% (8 values).", "For ZrO2 and its alloys alone, the sizes were off by these amounts: static permittivity −11 to +27% (6 values); optical permittivity +9% (1 value).", "Laboratories differ by up to about half on these permittivities. Stiffnesses, piezoelectric constants, strained films and uncompensated vacancies weren't checked against measurements.", "Against denser k-meshes, in one or two doped cells, the semilocal permittivities, stiffnesses and e33 moved by 0.2% at most, and the shears' e by under 2%, but the one k-point splits tetragonal HfO2's two equal principal values by up to 6%.", "In 16 polar cells VASP, along our DFT code's patterns of shifts, differed on average by 2.9% in the ions' part of ε33, 3.7% in e33 and 0.6% in C33.", "In 3 doped hafnias, the standard deviation between two or three quasi-random arrangements was 0 to 2% in the monoclinic phase's mean static permittivity, 1 to 5% in the polar one's, 18 to 39% in the tetragonal one's and 7 to 43% in e33.", "In 5 doped zirconias, the standard deviation between two or three quasi-random arrangements was 0 to 1% in the monoclinic phase's mean static permittivity, 1 to 10% in the polar one's, 2 to 7% in the tetragonal one's and 3 to 32% in e33."], "doubts": ["Some of these results are doubtful; see the notes after them."], "phases": {"polar orthorhombic (Pca2₁)": {"mean_static_permittivity": {"r²SCAN+rVV10": 26.9, "r²SCAN": 27.9, "PBEsol": 28.5, "LDA": 27.5, "HSE06": 26.4}, "static_permittivity_11_22_33": {"r²SCAN+rVV10": [22.1, 28.5, 30.1], "r²SCAN": [22.4, 30.0, 31.3], "PBEsol": [23.9, 30.6, 30.9], "LDA": [23.0, 29.0, 30.5], "HSE06": [21.5, 28.2, 29.6]}, "mean_optical_permittivity": {"r²SCAN+rVV10": 5.24, "r²SCAN": 5.2, "PBEsol": 5.74, "LDA": 5.75, "HSE06": 4.8}, "e33_C_per_m2": {"r²SCAN+rVV10": -1.77, "r²SCAN": -1.59, "PBEsol": -1.71, "LDA": -2.49, "HSE06": -1.46}, "e31_C_per_m2": {"r²SCAN+rVV10": -2.43, "r²SCAN": -2.68, "PBEsol": -2.34, "LDA": -2.82, "HSE06": -2.69}, "e32_C_per_m2": {"r²SCAN+rVV10": -2.22, "r²SCAN": -2.13, "PBEsol": -2.14, "LDA": -2.72, "HSE06": -1.94}, "e15_C_per_m2": {"r²SCAN+rVV10": -0.41, "r²SCAN": -0.49, "PBEsol": -0.43, "LDA": -0.6, "HSE06": -0.53}, "e24_C_per_m2": {"r²SCAN+rVV10": 0.74, "r²SCAN": 0.75, "PBEsol": 0.77, "LDA": 0.59, "HSE06": 0.65}, "d33_pm_per_V": {"r²SCAN+rVV10": -2.2, "r²SCAN": -1.5, "PBEsol": -2.2, "LDA": -4.7, "HSE06": -1.3}, "d31_pm_per_V": {"r²SCAN+rVV10": -5.9, "r²SCAN": -7.8, "PBEsol": -5.8, "LDA": -7.8, "HSE06": -8.4}, "d32_pm_per_V": {"r²SCAN+rVV10": -3.4, "r²SCAN": -2.9, "PBEsol": -3.4, "LDA": -4.7, "HSE06": -2.2}, "d15_pm_per_V": {"r²SCAN+rVV10": -5.7, "r²SCAN": -7.5, "PBEsol": -6.4, "LDA": -10.3, "HSE06": -8.4}, "d24_pm_per_V": {"r²SCAN+rVV10": 9.2, "r²SCAN": 9.6, "PBEsol": 10.2, "LDA": 6.6, "HSE06": 7.9}, "d33f_pm_per_V": {"r²SCAN+rVV10": -4.85, "r²SCAN": -4.3, "PBEsol": -4.89, "LDA": -7.71, "HSE06": -3.82}, "C11_C22_C33_GPa": {"r²SCAN+rVV10": [313, 366, 366], "r²SCAN": [287, 367, 369], "PBEsol": [306, 353, 352], "LDA": [304, 350, 347], "HSE06": [282, 382, 381]}, "C23_C13_C12_GPa": {"r²SCAN+rVV10": [121, 93, 119], "r²SCAN": [124, 86, 110], "PBEsol": [119, 94, 118], "LDA": [105, 82, 107], "HSE06": [127, 81, 110]}, "C44_C55_C66_GPa": {"r²SCAN+rVV10": [81, 74, 111], "r²SCAN": [79, 66, 104], "PBEsol": [75, 69, 107], "LDA": [76, 67, 115], "HSE06": [82, 64, 105]}, "Hill_bulk_and_shear_moduli_GPa": {"r²SCAN+rVV10": [189, 98], "r²SCAN": [183, 94], "PBEsol": [185, 93], "LDA": [173, 94], "HSE06": [184, 95]}, "gap_eV": {"r²SCAN+rVV10": 2.38, "r²SCAN": 2.41, "PBEsol": 2.03, "LDA": 2.01, "HSE06": 3.92}, "lattice_constants_A": {"r²SCAN+rVV10": [5.287, 5.044, 5.073], "r²SCAN": [5.308, 5.055, 5.088], "PBEsol": [5.269, 5.033, 5.06], "LDA": [5.218, 4.997, 5.02], "HSE06": [5.293, 5.039, 5.075]}, "what_explains_them_in_r²SCAN+rVV10": {"volume_per_cation_site_A3": 33.82, "density_g_per_cm3": 5.92, "by_element": {"V": {"coordination": 3.9, "bond_A": 1.828, "bader_charge_e": 2.19, "mean_born_charge_e": 4.75, "shift_against_O_pm_per_MV_per_cm": 0.63, "shift_against_O_pm_per_percent_of_strain": -0.79}, "Zr": {"coordination": 6.6, "bond_A": 2.139, "bader_charge_e": 2.69, "mean_born_charge_e": 5.41, "shift_against_O_pm_per_MV_per_cm": 1.03, "shift_against_O_pm_per_percent_of_strain": -1.3}, "O": {"coordination": 3.3, "bond_A": 2.129, "bader_charge_e": -1.33, "mean_born_charge_e": -2.7}, "N": {"coordination": 1.0, "bond_A": 1.641, "bader_charge_e": -1.18, "mean_born_charge_e": -2.31, "shift_against_O_pm_per_MV_per_cm": -0.47, "shift_against_O_pm_per_percent_of_strain": -0.1}}, "largest_shear_stress_that_the_held_shape_leaves_GPa": 0.6, "anions'_mean_polar_shift_A": 0.263, "vacancies'_and_guest_anions'_sites": [{"what": "N", "bonded_sites": ["V", "Zr", "Zr"], "nearest_dopant_A": 2.0}, {"what": "N", "bonded_sites": ["V", "Zr", "Zr"], "nearest_dopant_A": 2.0}], "effective_polar_frequency_per_cm": 298, "ions'_part_of_the_permittivity_33": {"linear": 24.9, "between fields of ±1 MV/cm": 24.9}, "with_the_ions_clamped": {"e33_C_per_m2": 0.67, "C33_GPa": 425}, "ions'_part_of_e33_C_per_m2": {"linear": -2.43, "between strains of ±0.5%": -2.43}}}, "tetragonal (P4₂/nmc)": {"mean_static_permittivity": {"r²SCAN+rVV10": 44.9, "r²SCAN": 49.1, "PBEsol": 49.6, "LDA": 40.4, "HSE06": 48.6}, "static_permittivity's_principal_values": {"r²SCAN+rVV10": [20.0, 54.5, 60.3], "r²SCAN": [20.0, 59.8, 67.3], "PBEsol": [21.6, 57.9, 69.4], "LDA": [21.7, 44.5, 55.1], "HSE06": [20.4, 55.9, 69.4]}, "mean_optical_permittivity": {"r²SCAN+rVV10": 5.3, "r²SCAN": 5.27, "PBEsol": 5.81, "LDA": 5.82, "HSE06": 4.88}, "Hill_bulk_and_shear_moduli_GPa": {"r²SCAN+rVV10": [196, 59]}, "gap_eV": {"r²SCAN+rVV10": 2.93, "r²SCAN": 2.95, "PBEsol": 2.59, "LDA": 2.55, "HSE06": 4.25}, "lattice_constants_A": {"r²SCAN+rVV10": [5.215, 5.077, 5.074], "r²SCAN": [5.24, 5.088, 5.084], "PBEsol": [5.192, 5.066, 5.063], "LDA": [5.128, 5.028, 5.028], "HSE06": [5.221, 5.071, 5.068]}, "share_of_Hf_and_Zr_with_eight_bonds_of_those_that_vacancies_allow": {"r²SCAN+rVV10": 0.87, "r²SCAN": 0.8, "PBEsol": 0.87, "LDA": 0.93, "HSE06": 0.8}, "what_explains_them_in_r²SCAN+rVV10": {"volume_per_cation_site_A3": 33.59, "density_g_per_cm3": 5.961, "by_element": {"V": {"coordination": 4.0, "bond_A": 1.783, "bader_charge_e": 2.23, "mean_born_charge_e": 4.95, "shift_against_O_pm_per_MV_per_cm": 0.78}, "Zr": {"coordination": 6.5, "bond_A": 2.143, "bader_charge_e": 2.69, "mean_born_charge_e": 5.49, "shift_against_O_pm_per_MV_per_cm": 2.11}, "O": {"coordination": 3.1, "bond_A": 2.116, "bader_charge_e": -1.33, "mean_born_charge_e": -2.73}, "N": {"coordination": 1.1, "bond_A": 1.718, "bader_charge_e": -1.36, "mean_born_charge_e": -2.72, "shift_against_O_pm_per_MV_per_cm": 0.22}}, "largest_shear_stress_that_the_held_shape_leaves_GPa": 1.2, "anions'_mean_tetragonal_shift_along_a_b_c_A": [0.3, 0.0, 0.06], "vacancies'_and_guest_anions'_sites": [{"what": "N", "bonded_sites": ["V", "Zr", "Zr", "Zr"], "nearest_dopant_A": 2.1}, {"what": "N", "bonded_sites": ["V", "Zr", "Zr", "Zr"], "nearest_dopant_A": 2.1}], "effective_polar_frequency_per_cm": 224, "ions'_part_of_the_permittivity_33": {"linear": 50.8, "between fields of ±1 MV/cm": 50.7}}}, "monoclinic (P2₁/c)": {"mean_static_permittivity": {"r²SCAN+rVV10": 20.6, "r²SCAN": 21.0, "PBEsol": 21.5, "LDA": 20.4, "HSE06": 20.1}, "static_permittivity's_principal_values": {"r²SCAN+rVV10": [17.5, 22.2, 22.3], "r²SCAN": [18.0, 22.5, 22.6], "PBEsol": [18.4, 23.0, 23.2], "LDA": [17.3, 21.8, 22.1], "HSE06": [17.6, 21.3, 21.4]}, "mean_optical_permittivity": {"r²SCAN+rVV10": 5.07, "r²SCAN": 5.03, "PBEsol": 5.52, "LDA": 5.53, "HSE06": 4.64}, "Hill_bulk_and_shear_moduli_GPa": {"r²SCAN+rVV10": [171, 87]}, "gap_eV": {"r²SCAN+rVV10": 2.63, "r²SCAN": 2.63, "PBEsol": 2.31, "LDA": 2.32, "HSE06": 4.05}, "lattice_constants_A": {"r²SCAN+rVV10": [5.298, 5.127, 5.197], "r²SCAN": [5.334, 5.152, 5.19], "PBEsol": [5.296, 5.126, 5.18], "LDA": [5.239, 5.081, 5.152], "HSE06": [5.323, 5.147, 5.165]}, "what_explains_them_in_r²SCAN+rVV10": {"angles_deg": [90.0, 90.0, 99.2], "volume_per_cation_site_A3": 34.84, "density_g_per_cm3": 5.748, "by_element": {"V": {"coordination": 3.1, "bond_A": 1.771, "bader_charge_e": 2.16, "mean_born_charge_e": 4.51, "shift_against_O_pm_per_MV_per_cm": 0.79}, "Zr": {"coordination": 6.7, "bond_A": 2.141, "bader_charge_e": 2.68, "mean_born_charge_e": 5.35, "shift_against_O_pm_per_MV_per_cm": 0.6}, "O": {"coordination": 3.4, "bond_A": 2.131, "bader_charge_e": -1.33, "mean_born_charge_e": -2.66}, "N": {"coordination": 1.0, "bond_A": 1.617, "bader_charge_e": -1.12, "mean_born_charge_e": -2.14, "shift_against_O_pm_per_MV_per_cm": 0.25}}, "vacancies'_and_guest_anions'_sites": [{"what": "N", "bonded_sites": ["V", "Zr", "Zr"], "nearest_dopant_A": 2.1}, {"what": "N", "bonded_sites": ["V", "Zr", "Zr"], "nearest_dopant_A": 2.1}], "effective_polar_frequency_per_cm": 346, "ions'_part_of_the_permittivity_33": {"linear": 17.0, "between fields of ±1 MV/cm": 17.0}}}}, "changes": {"from": "ZrO2, stress-free", "the polar phase's mean static permittivity": {"r²SCAN+rVV10": 1.9, "r²SCAN": 2.1, "PBEsol": 2.1, "LDA": 3.0, "HSE06": 1.6, "methods_agree_on_the_sign": "yes"}, "the polar phase's e33, in C/m²": {"r²SCAN+rVV10": -0.11, "r²SCAN": -0.11, "PBEsol": -0.15, "LDA": -0.71, "HSE06": -0.05, "methods_agree_on_the_sign": "yes"}, "the polar phase's d33 with its plane clamped, in pm/V": {"r²SCAN+rVV10": -0.42, "r²SCAN": -0.4, "PBEsol": -0.6, "LDA": -2.95, "HSE06": -0.26, "methods_agree_on_the_sign": "yes"}, "the tetragonal phase's mean static permittivity": {"r²SCAN+rVV10": -3.8, "r²SCAN": -7.7, "PBEsol": -1.9, "LDA": 0.2, "HSE06": -3.7, "methods_agree_on_the_sign": "too close to tell"}, "the monoclinic phase's mean static permittivity": {"r²SCAN+rVV10": 0.8, "r²SCAN": 0.9, "PBEsol": 0.9, "LDA": 0.9, "HSE06": 0.9, "methods_agree_on_the_sign": "yes"}}, "r²SCAN+rVV10_structure_of_the_polar_phase": {"cell_A": [[10.574, 0.0, 0.0], [0.0, 10.087, 0.0], [0.0, 0.0, 10.147]], "fractional_positions": {"V": "0.9735 0.0091 0.9928; 0.7758 0.5096 0.7394", "Zr": "0.9840 0.9905 0.4997; 0.0131 0.7628 0.7562; 0.0172 0.7592 0.2462; 0.9803 0.4887 0.9952; 0.9899 0.4928 0.4990; 0.0115 0.2584 0.7463; 0.0146 0.2564 0.2527; 0.7621 0.9869 0.7504; 0.7678 0.9949 0.2448; 0.7382 0.7556 0.0012; 0.7349 0.7603 0.4979; 0.7675 0.4901 0.2524; 0.7307 0.2606 0.9960; 0.7389 0.2622 0.5079; 0.4882 0.9892 0.0000; 0.4860 0.9916 0.5008; 0.5090 0.7533 0.7461; 0.5172 0.7547 0.2512; 0.4834 0.4878 0.0044; 0.4862 0.4916 0.5025; 0.5135 0.2566 0.7511; 0.5191 0.2567 0.2554; 0.2625 0.9914 0.7548; 0.2678 0.9881 0.2515; 0.2353 0.7555 0.0029; 0.2324 0.7575 0.5027; 0.2617 0.4927 0.7508; 0.2646 0.4874 0.2508; 0.2361 0.2526 0.9969; 0.2369 0.2550 0.5011", "O": "0.8557 0.8461 0.8655; 0.8844 0.8542 0.6200; 0.8637 0.8554 0.3679; 0.9013 0.8695 0.1137; 0.9335 0.5862 0.8131; 0.8155 0.5884 0.5774; 0.9328 0.5915 0.3254; 0.8208 0.5933 0.0780; 0.8477 0.3681 0.8638; 0.8935 0.3553 0.6169; 0.8673 0.3545 0.3717; 0.8862 0.3493 0.1182; 0.9316 0.0893 0.8309; 0.8207 0.0931 0.5799; 0.9324 0.0911 0.3242; 0.8145 0.0857 0.0601; 0.6108 0.8779 0.8735; 0.6341 0.8933 0.6240; 0.6161 0.8929 0.3739; 0.6432 0.8865 0.1244; 0.5648 0.6631 0.5645; 0.6840 0.6556 0.3233; 0.5700 0.6548 0.0704; 0.5952 0.3716 0.8898; 0.6472 0.3987 0.6412; 0.6185 0.3928 0.3836; 0.6363 0.3920 0.1310; 0.6787 0.1487 0.8248; 0.5699 0.1618 0.5708; 0.6870 0.1585 0.3250; 0.5706 0.1509 0.0815; 0.3601 0.8552 0.8753; 0.3837 0.8567 0.6264; 0.3661 0.8528 0.3764; 0.3956 0.8563 0.1248; 0.4317 0.5897 0.8241; 0.3188 0.5924 0.5753; 0.4338 0.5862 0.3205; 0.3157 0.5877 0.0751; 0.3547 0.3581 0.8752; 0.3875 0.3575 0.6262; 0.3662 0.3548 0.3770; 0.3863 0.3502 0.1264; 0.4312 0.0902 0.8255; 0.3193 0.0898 0.5741; 0.4342 0.0901 0.3249; 0.3162 0.0863 0.0703; 0.1016 0.8996 0.8909; 0.1329 0.8929 0.6324; 0.1147 0.8913 0.3802; 0.1534 0.8712 0.1400; 0.1792 0.6609 0.8230; 0.0670 0.6585 0.5761; 0.1813 0.6518 0.3283; 0.0669 0.6492 0.0721; 0.1072 0.3892 0.8732; 0.1383 0.3911 0.6242; 0.1159 0.3898 0.3747; 0.1347 0.3795 0.1231; 0.1826 0.1611 0.8152; 0.0689 0.1558 0.5715; 0.1825 0.1562 0.3201", "N": "0.6895 0.6248 0.8101; 0.0586 0.1246 0.0637"}}, "notes_on_the_results": {"doubts": ["The methods disagree widely on the polar phase's e33, in C/m²: from -2.49 to -1.46."]}, "run_times": ["one phase's search with PET-MAD, and its r²SCAN+rVV10 relaxations in our DFT code, 6 runs (96 atoms): 733 to 3,512 s each on 8 vCPUs (AMD EPYC, Intel Xeon).", "r²SCAN+rVV10 relaxations and responses to fields and strains, for 3 phases, in our DFT code (96 atoms): 2,936 s on 16 vCPUs (AMD EPYC).", "the phases relaxed again in r²SCAN, in our DFT code, with steps from PET-MAD (96 atoms): 297 s on 8 vCPUs (Intel Xeon).", "r²SCAN relaxations and responses to fields and strains, for 3 phases, in our DFT code (96 atoms): 2,241 s on 16 vCPUs (AMD EPYC).", "the phases relaxed again in PBEsol, in our DFT code, with steps from PET-MAD (96 atoms): 340 s on 8 vCPUs (Intel Xeon).", "PBEsol relaxations and responses to fields and strains, for 3 phases, in our DFT code (96 atoms): 1,586 s on 16 vCPUs (Intel Xeon).", "the phases relaxed again in LDA, in our DFT code, with steps from PET-MAD (96 atoms): 152 s on 8 vCPUs (Intel Xeon).", "LDA relaxations and responses to fields and strains, for 3 phases, in our DFT code (96 atoms): 3,515 s on 16 vCPUs (Intel Xeon).", "HSE06 relaxations and responses to fields and strains, for 3 phases, in our DFT code (96 atoms): 372 s on one H100."]}